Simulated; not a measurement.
{"formula": "Ca3Ni2", "space_group": "Cmmm", "property": "plasma frequency and Fermi velocity", "method": {"name": "r²SCAN", "program": "The DFT code and BoltzTraP2 26.3.1", "known_error": "In our tests on 28 metals, its plasma frequencies missed the measured ones by 13% in the median and were mostly too high, most of all in the magnets Fe and FeSn, at 1.7 and 2.6 times the measured."}, "notes": ["BoltzTraP2 interpolated the bands from 1105 irreducible k-points. The sums over the Fermi surface are at 300 K, without spin–orbit coupling. The plasma frequency is Drude's, unscreened. All electrons are taken to have one mean free path λ, which isn't calculated. Correlations that make electrons heavier are left out.", "These are the figures of the magnetic order that is given, and can change much with that order."], "caution": "The crystal's structure or ground state is in some doubt; see the notes after the results.", "values": {"plasma_frequency_eV": 2.67, "rms_fermi_velocity_1e5_m_per_s": 3.45, "resistivity_times_mean_free_path_1e-16_ohm_m2": 26.4, "lowest_plasma_frequency_eV": 2.15, "highest_plasma_frequency_eV": 3.17, "resistivity_times_mean_free_path_along_best_axis_1e-16_ohm_m2": 21.8, "resistivity_times_mean_free_path_along_worst_axis_1e-16_ohm_m2": 41.0}, "structure": {"cell": {"a": 4.026, "b": 15.036, "c": 4.217}, "sites": [["Ca", "2a", 0, 0, 0], ["Ca", "4j", 0, 0.3446, 0.5], ["Ni", "4i", 0, 0.2136, 0]], "relaxed_in": "r²SCAN", "starting_structure": "a calculated one from the Alexandria database"}, "ground_state": {"method": "r²SCAN", "program": "dft", "energy_above_hull_meV_per_atom": 54, "magnetic_order": "antiferromagnetic", "kind_of_order_is_decided_in_this_method": false}, "notes_on_the_results": {"notes": ["The plasma frequency is 3.17 eV along b, 2.58 along a and 2.15 along c, with a root mean square of 2.67. On their own k-mesh, these sums have 0.58 states per eV and atom at the Fermi level.", "The resistivity times λ is 21.8 × 10⁻¹⁶ Ω m² along b, 23.0 along a and 41.0 along c, with a harmonic mean of 26.4.", "The remaining notes are on the crystal's structure and ground state.", "The crystal lies 54 meV per atom above another structure of this formula, one from our own calculations in space group C2/m.", "The magnetic order is undecided, since the lowest states are too close to rank with confidence. Only some starts reach its moments, and DFT often gives such a metal moments that the real one lacks, so this one's may not be real."]}, "run_times": {"this_property": ["r²SCAN single point with band energies, 8 runs (10 atoms, 384 k-points, spin-polarised): from 28 s (bands at 60 k-points) to 66 s (bands at 320 k-points) on 16 vCPUs (AMD EPYC), summing to 6.7 min.", "BoltzTraP2, band interpolation and Boltzmann transport, 4 runs (10 atoms, 16 bands): from 5 s (60 irreducible k-points) to 18 s (1,105 irreducible k-points) on 4 vCPUs (AMD EPYC), summing to 35 s.", "Together these used 1.8 vCPU-hours."]}}